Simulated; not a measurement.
{"formula": "La2YSn2", "space_group": "P4/mbm", "property": "Bader charges", "method": {"name": "r²SCAN, with Bader's analysis of the density", "program": "our DFT code", "known_error": "In our tests on over 100 crystals, our DFT code's and VASP's mean charges of an element differed by 0.01 e in the median, and by about 0.3 e at most, in perchlorates, where our DFT code's match a calculation with all the electrons."}, "notes": ["A Bader charge is not an oxidation state: in a salt it's usually smaller, and in an alloy it also counts how the atoms share the space.", "Our own script averages the atoms' charges, and gives any maximum of the density on a bond between two like atoms of a non-metal or metalloid to those atoms.", "Electrons between the atoms, as in an electride, count as an atom's unless the density has a maximum there.", "The values leave out spin–orbit coupling."], "caution": "The crystal's structure or ground state is in some doubt; see the notes after the results.", "values": {"mean_charges_e": {"La": 1.24, "Y": 0.96, "Sn": -1.72}, "mean_basin_volumes_Å3": {"La": 27.1, "Y": 27.2, "Sn": 39.5}}, "structure": {"cell": {"a": 8.236, "c": 4.733}, "sites": [["La", "4g", 0.1723, 0.6723, 0], ["Y", "2b", 0, 0, 0.5], ["Sn", "4h", 0.3712, 0.8712, 0.5]], "relaxed_in": "r²SCAN", "starting_structure": "a calculated one from the Alexandria database"}, "ground_state": {"method": "r²SCAN", "program": "our DFT code", "energy_above_hull_meV_per_atom": 25, "magnetic_order": "ferromagnetic"}, "notes_on_the_results": {"notes": ["The remaining notes are on the crystal's structure and ground state.", "DFT often gives a metal weak moments that the real one lacks, so this one's may not be real."]}, "run_times": {"this_property": ["Our DFT code, r²SCAN single point with Bader charges (10 atoms, 252 k-points, spin-polarised): 50 s on 16 vCPUs (AMD EPYC)."]}}